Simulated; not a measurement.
{"formula": "MgHgSe2", "space_group": "P3m1", "property": "point defect", "of": {"defect": "F on Se's site", "site": ["Se", "1b", "1/3", "2/3", 0.106]}, "method": {"name": "r²SCAN+rVV10 supercell at one k-point, searched from several starting structures in PBEsol, corrected for its size, and set against HSE06's band edges", "program": "VASP 6.6.1, with our DFT code for the band edges and the permittivity, and pydefect 0.10.1 for the correction"}, "notes": ["Charges from +1 to −1 were calculated, in a supercell of 48 atoms whose images lie 11.0 Å apart. There, at one mean-value k-point, away from Γ, VASP relaxed 14 defect structures with PBEsol, and then, with r²SCAN+rVV10, the best at each charge that the defect held. A relaxation stops, often at its first step in the second functional, once it is predicted to gain under 4 meV more in the first or 8 meV in the second, and that gain is counted. One that runs out of steps may have up to 50 meV left. The size correction (after Kumagai and Oba) uses a static permittivity of 10.8 to 13.1 by axis. Of two sites it is on the one that is lowest at a charge of +1, by 0.18 eV in PBEsol. Its other charges were started only there, and on another site its levels may differ.", "F₂ is taken as no richer than at 1000 K and 1 bar, and all else is at 0 K.", "The remaining notes are on the crystal's structure and ground state.", "Without spin–orbit coupling, a narrow gap in r²SCAN+rVV10 of a compound of Sb, Te, Hg or Tl can be too wide as well as too narrow."], "caution": "Some of these results are doubtful; see the notes after them.", "structure": {"cell": {"a": 4.279, "c": 6.94}, "sites": [["Mg", "1a", 0, 0, 0], ["Hg", "1b", "1/3", "2/3", 0.4892], ["Se", "1a", 0, 0, 0.6283], ["Se", "1b", "1/3", "2/3", 0.106]], "relaxed_in": "r²SCAN+rVV10", "starting_structure": "a calculated one from the Open Quantum Materials Database"}, "values": {"host_band_gap_eV": 1.15, "stable_charges": [1, -1], "further_charges_may_be_stable": true, "transition_levels": [{"charges": "+1/-1", "above_valence_band_eV": 1.05, "below_conduction_band_eV": 0.1}], "formation_energy_with_fermi_level_at_valence_band_top_eV": {"+1": 0.79, "-1": 2.89}, "formation_energy_with_fermi_level_in_mid_gap_eV": 1.37, "growth_for_these_energies": {"favours_the_defect": "most", "chemical_potentials_from_elements_at_0_K_eV": {"F": -4.59, "Se": -0.51}, "in_equilibrium_with": ["the phases into which the crystal would decompose, in its place", "elemental Hg", "solid HgSe from the Materials Project", "solid MgSe from the Materials Project", "solid MgF₂ from the Materials Project"]}}, "ground_state": {"method": "r²SCAN+rVV10", "program": "our DFT code", "energy_above_hull_meV_per_atom": 38, "magnetic_order": "none"}, "notes_on_the_results": {"notes": ["Aligned by the mean electrostatic potential, HSE06's valence-band top lies 0.27 eV below r²SCAN+rVV10's, and its conduction-band bottom 0.22 eV above r²SCAN+rVV10's, whose gap is 0.66 eV with the supercell's settings. These values leave out spin–orbit coupling, which narrows the ground state's gap by 0.09 eV. Unless it is said below, a deep level stays put while those edges move, so its depth changes by that edge's shift.", "The level (+1/−1) takes more than one electron at once, but there the charge 0 lies 0.09 eV higher by a hydrogen-like estimate, so near that a negative U isn't shown.", "At a charge of +1, it has 2 Mg at 1.92 Å, where Se had 3 Mg at 2.58 Å and 1 Hg at 2.66 Å (of which 1 Mg is now 3.95 Å away and 1 Hg is now 3.90 Å away), and lies 0.9 Å off the site, and one Hg atom has moved 0.8 Å away from the defect's site. At a charge of −1, it has 2 Mg at 1.89 to 1.92 Å, where Se had 3 Mg at 2.58 Å and 1 Hg at 2.66 Å (of which 1 Mg is now 3.90 Å away and 1 Hg is now 3.00 Å away), and lies 1.5 Å off the site, and one Hg atom has moved 1.6 Å towards the defect's site.", "These energies put the crystal 38 meV per atom above its competing phases of other formulas, so it is taken as level with them, which narrows the chemical potentials' range or fixes them.", "The level (+1/−1) lies so near the conduction-band bottom that the charge −1 may not be stable. Only the nearest neighbours are listed, so longer bonds may be left out.", "Another form of this crystal is 3 meV per atom lower, so this one may be unstable to a distortion that this supercell can't hold."], "on_the_method": {"known_error": "Twenty donors' levels were 0.15 eV from measured ones on average, but the seven deeper than 0.1 eV were 0.4 off and the worst 1.4; formation energies were 0.5 eV off for Schottky and Frenkel pairs, nearly all in halides, and a like calculation of neutral oxygen vacancies was 0.8 eV off."}}, "run_times": {"this_property": ["Our DFT code, r²SCAN single point, 2 runs (4 atoms): 5 s (108 k-points) and 10 s (450 k-points) on 4 vCPUs (AMD EPYC).", "Our DFT code, r²SCAN single point with band energies, 2 runs (4 atoms, 243 k-points): 5 s (bands at 4 k-points) and 13 s (bands at 173 k-points) on 4 vCPUs (AMD EPYC).", "Our DFT code, HSE06 single point (4 atoms, 196 k-points): 22 s on 16 vCPUs (AMD EPYC).", "Our DFT code, r²SCAN single point with band energies (4 atoms, 240 k-points, bands at 4 k-points): 7 s on 4 vCPUs (AMD EPYC).", "Our DFT code, r²SCAN DFPT Γ-point phonons, permittivity and Born charges with their ground state (4 atoms, 450 k-points, further k-points of its own for the field's response): 26 s on 16 vCPUs (AMD EPYC).", "pydefect, finite-size charge corrections, 12 runs: 2 s each on 4 vCPUs, summing to 24 s.", "Its runs, timed or not, include those on the perfect crystal, and any on an element, but not those behind its hull of competing phases."]}}